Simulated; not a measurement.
{"formula": "YMg", "space_group": "Pm-3m", "property": "surface energy and work function", "of": {"face": "(1 1 0)", "termination": "YMg, with YMg at 2.70 Å beneath it as cut"}, "method": {"name": "r²SCAN on a slab", "program": "dft", "known_error": "In our r²SCAN tests, work functions were 0.2 eV too low on average and up to 0.7 (37 faces of 16 crystals), and five elements' mean surface energies within 21% of measurement; compounds' are untested."}, "notes": ["The surface stress is rough: in our test on one face of a metal, it went from 0.8 to 1.9 N/m with the mesh and the thickness.", "The cut breaks 19.4 Y–Mg (3.30 Å) and 9.7 Y–Y (3.82 Å) bonds per nm², for the two new faces together.", "The slab is bare and stoichiometric. A learned potential (PET-OMat) chose its cut and starting positions, from which r²SCAN relaxed it. A reconstruction may have been missed, and no other thickness was tried."], "structure": {"cell": {"a": 3.815}, "sites": [["Y", "1a", 0, 0, 0], ["Mg", "1b", 0.5, 0.5, 0.5]], "relaxed_in": "r²SCAN", "starting_structure": "a measured one from the Crystallography Open Database", "slab": {"atoms": 12, "thickness_A": 16.2, "surface_cell": {"a": 3.81, "b": 5.4, "gamma": 90.0}}}, "values": {"surface_energy_J_per_m2": 1.05, "work_function_eV": 3.65, "tensile_surface_stress_averaged_over_directions_N_per_m": 0.3, "outer_atoms_move_out_from_slab_middle_A": {"Y": -0.15, "Mg": 0.03}}, "ground_state": {"method": "r²SCAN", "program": "dft", "energy_above_hull_meV_per_atom": 0, "magnetic_order": "none"}, "run_times": {"this_property": ["The learned potential PET-OMat, first guess at the structure, which DFT may not use (2 atoms): 11 s on 4 vCPUs (AMD EPYC).", "The learned potential PET-OMat, screening and relaxations of candidate slabs, 3 runs (at most 112 atoms): from 18 s (1 face) to 38 s (8 faces) on 16 vCPUs, summing to 76 s.", "r²SCAN relaxation in a fixed cell, 3 runs (cell with vacuum, 4 steps): from 15 s (12 atoms, 70 k-points) to 32 s (28 atoms, 28 k-points) on 16 vCPUs (AMD EPYC), summing to 64 s.", "r²SCAN relaxation in a fixed cell (8 atoms, 100 k-points, cell with vacuum, 3 steps): 25 s on 4 vCPUs (Intel Xeon Platinum 8488C).", "r²SCAN single point, 3 runs (cell with vacuum): from 14 s (12 atoms, 165 k-points) to 34 s (28 atoms, 66 k-points) on 16 vCPUs (AMD EPYC), summing to 62 s.", "r²SCAN single point, 5 runs: from 6 s (2 atoms, 3,825 k-points) to 45 s (4 atoms, 1,980 k-points) on 4 vCPUs, summing to 1.7 min.", "Together these used 63 vCPU-minutes.", "These runs were for 4 cuts of its faces together."]}}